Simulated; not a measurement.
{"formula": "Sc3SnB", "space_group": "Pm-3m", "property": "electron–phonon coupling and superconductivity", "method": {"name": "Harmonic phonons and their coupling to the electrons by linear response in PBEsol, with spin–orbit coupling, and then the isotropic Eliashberg equations, with an assumed μ* of 0.13, the conventional value (arXiv:cond-mat/9604124), which we take at the phonons' root mean square energy", "program": "dft", "known_error": "In our tests on 11 heavy superconductors it gave 0.4 to 3.4 times the measured transition temperatures, and typically 0.8 times."}, "notes": ["The mesh of phonons stands for a supercell 14 Å wide. The electrons' smearing of 0.4 eV, with which the phonons were calculated, can hide a weak charge-density wave. For the sums over the Fermi surface, the phonons and their coupling were interpolated onto a much denser mesh.", "A transition temperature of zero means that none was found down to 0.1 K.", "It's in PBEsol since we don't run r²SCAN's linear response with spin–orbit coupling."], "caution": "Some of these results are doubtful; see the notes after them.", "values": {"electron_phonon_coupling_lambda": 0.16, "lambda_by_the_element_that_moves": {"Sc": 0.11, "Sn": 0.01, "B": 0.04}, "three_lowest_branches_share_of_lambda_percent": 6, "most_strongly_coupled_share_of_the_zone_that_gives_half_of_lambda_percent": 11, "superconducting_temperature_K": 0.0, "superconducting_temperature_at_other_mu_star_K": {"0.10": 0, "0.16": 0}, "superconducting_temperature_anisotropic_K": 0.0, "sommerfeld_coefficient_with_phonon_enhancement_mJ_per_K2_per_mol_of_formula_units": 4.1, "states_of_both_spins_at_fermi_level_per_eV_per_atom": 0.3, "plasma_energy_eV": 1.6, "root_mean_square_fermi_speed_1e6_m_per_s": 0.26, "coupling_weighted_logarithmic_mean_phonon_energy_meV": 27, "coupling_weighted_root_mean_square_phonon_energy_meV": 39, "lambda_times_mean_square_phonon_energy_meV2": 240, "phonon_energy_below_which_half_of_lambda_lies_meV": 21, "highest_phonon_energy_meV": 71}, "structure": {"cell": {"a": 4.647}, "sites": [["Sc", "3c", 0, 0.5, 0.5], ["Sn", "1a", 0, 0, 0], ["B", "1b", 0.5, 0.5, 0.5]], "relaxed_in": "r²SCAN", "starting_structure": "a measured one from the Crystallography Open Database"}, "ground_state": {"method": "r²SCAN", "program": "dft", "energy_above_hull_meV_per_atom": 0, "magnetic_order": "none"}, "notes_on_the_results": {"notes": ["The values aren't for the structure given, but for the one to which it relaxes again in PBEsol without spin–orbit coupling, where its volume is 2.9% smaller.", "With an eighth of the points on the mesh for the Fermi surface, λ comes out within 1%. The density of states on the mesh for the Fermi surface is 5% above the converged one, so λ is probably about as much too high. The figure that is given for the states at the Fermi level is the converged one, and not the mesh's. The phonons' own mesh wasn't refined. The phonons were calculated directly at none of the wavevectors that would double the primitive cell, so an instability there could be missed.", "The remaining notes are on the crystal's structure and ground state.", "Its volume ends 5% larger than in the measured structure from which it began, which is beyond the usual error."]}, "run_times": {"this_property": ["PBEsol single point, 2 runs (5 atoms): 4 s (5×5×5 k-mesh) and 9 s (11×11×11 k-mesh) on 4 vCPUs (Intel Xeon).", "PBEsol relaxation (5 atoms, 500 k-points, 5 steps): 8 s on 4 vCPUs (Intel Xeon 6975P-C).", "PBEsol+SOC DFPT electron–phonon coupling with its ground state, Boltzmann resistivity and Eliashberg equations (5 atoms, 9×9×9 k-mesh, 3×3×3 q-mesh, 22×22×22 fine k- and q-mesh): 11 min on 60 vCPUs (Intel Xeon).", "Together these used 11 vCPU-hours."]}}